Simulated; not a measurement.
{"formula": "BiRuO4", "space_group": "P2_1/c", "property": "relaxed structure and formation energy", "method": {"name": "r²SCAN", "program": "dft", "known_error": "On oxides and halides in our tests, it missed measured formation enthalpies by 0.07 eV per atom and volumes by 1% on average. Its competing phases and elements may have used one too. Put on one zero, their energies agreed within 0.13 meV per atom in nine of ten, but about one magnetic run in fifty ended in another state."}, "notes": ["A learned potential took the relaxation's first steps, and DFT finished it. No distortion of lower symmetry was looked for, except any that an order of spins or orbitals brings, so the crystal may be unstable against one.", "The values with spin–orbit coupling rest on a further run, with no atom moved and the spins started along c. All the others leave it out. In our tests on four compounds of Pb, formation energies lay 0.12 eV per atom below measured enthalpies on average without the coupling, and 0.03 below with it.", "The hull is built from a list of measured and predicted phases of these elements, in the same method. Most of those were relaxed by a learned potential and then loosely by DFT, which in a few left the potential's cell as it was.", "In our tests the cohesive energies of 22 transition metals missed by 0.4 eV per atom on average, and a compound carries its elements' errors in proportion.", "Without spin–orbit coupling, which lowers free atoms of Tl, Pb, Bi and Po, the cohesive energy is too high.", "A label such as O1 counts that element's sites, in the structure's order.", "The formation energy is relative to rhombohedral Bi, hcp Ru and O₂ molecules.", "Our list of phases has no other structure of this formula, so none was compared.", "Its gap is called direct or indirect in the zone of the magnetic cell, which is twice as large as the crystal's primitive cell and folds its bands.", "The magnetic orders were compared without spin–orbit coupling, which is strong on Ru, and can change which is lowest.", "r²SCAN can choose the wrong magnetic order, or give one to a crystal that really has none."], "caution": "Some of these results are doubtful; see the notes after them.", "structure": {"cell": {"a": 7.479, "b": 5.468, "c": 7.553, "beta": 101.46}, "sites": [["Bi", "4e", 0.164, 0.218, 0.3905], ["Ru", "4e", 0.3352, 0.7345, 0.2031], ["O", "4e", 0.1096, 0.5298, 0.1791], ["O", "4e", 0.1789, 0.0026, 0.134], ["O", "4e", 0.3295, 0.6565, 0.9502], ["O", "4e", 0.4431, 0.0879, 0.7874]], "relaxed_in": "r²SCAN", "before_relaxation": {"source": "a calculated one from the Alexandria database", "space_group": "P2_1/c", "cell": {"a": 7.623, "b": 5.444, "c": 7.562, "beta": 100.51}, "sites": [["Bi", "4e", 0.1589, 0.2167, 0.3914], ["Ru", "4e", 0.341, 0.7341, 0.2027], ["O", "4e", 0.1146, 0.5273, 0.1768], ["O", "4e", 0.1825, 0.005, 0.1301], ["O", "4e", 0.335, 0.6434, 0.9484], ["O", "4e", 0.4401, 0.0896, 0.8003]]}}, "values": {"formation_energy_eV_per_atom": -1.193, "energy_above_hull_meV_per_atom": 0, "cohesive_energy_eV_per_atom": 4.52, "band_gap_eV": 0.5, "gap_is_direct": false, "least_direct_gap_eV": 0.69, "density_g_per_cm3": 8.21, "volume_Å3_per_atom": 12.61, "magnetic_order": "antiferromagnetic", "kind_of_order_is_decided_in_this_method": true, "net_moment_μB_per_formula_unit": 0.0, "formation_energy_with_spin_orbit_eV_per_atom": -1.11, "band_gap_with_spin_orbit_eV": 0.42, "dimensions_of_bonding": 3, "is_polar": false, "nearest_neighbours_Å": {"Ru–O": 1.88, "Bi–O": 2.26}, "neighbours": {"Bi": "7 O at 2.26 to 2.67 Å [1 more O at 2.97 Å]", "Ru": "6 O at 1.88 to 2.00 Å [RuO₆ octahedron, angles 79 to 98°]", "O1": "1 Ru at 2.00 Å and 3 Bi (1 at 2.26, 1 at 2.32 and 1 at 2.67 Å)", "O2": "1 Ru at 1.88 Å and 2 Bi at 2.29 and 2.38 Å", "O3": "2 Ru at 1.95 and 1.97 Å (150° apart) and 1 Bi at 2.39 Å", "O4": "2 Ru at 1.91 and 1.99 Å (139° apart) and 1 Bi at 2.60 Å"}, "shortest_distances_of_other_pairs_Å": {"Bi–Ru": 3.37, "Ru–Ru": 3.65, "Bi–Bi": 3.79}, "lowest_mixture_of_other_formulas": [{"formula": "Bi2RuO6", "space_group": "C2/m", "share_of_atoms": 0.75, "formation_energy_eV_per_atom": -1.168, "structure_is_by_analogy": true}, {"formula": "RuO2", "space_group": "P4_2/mnm", "share_of_atoms": 0.25, "formation_energy_eV_per_atom": -1.193, "structure_is_from": "the Materials Project"}], "energy_above_that_mixture_meV_per_atom": -19}, "notes_on_the_results": {"notes": ["In a separate calculation of its elastic constants at 0 K, a strain lowered the structure's energy, so it came out mechanically unstable. These values are for it undistorted.", "The relaxed crystal is itself among the listed phases, one from Alexandria.", "Its band edges weren't searched for again with spin–orbit coupling, so its gap with that may be too wide. Spin–orbit coupling changes the gap little, and narrows the direct gaps little on average, so the bands are taken not to be inverted by it.", "Without a U, the gap in r²SCAN of a compound with moments on an open d shell can be several times too narrow."]}, "run_times": {"relaxation_and_ground_state": ["The learned potential PET-MAD, first guess at the structure, which DFT may not use (24 atoms): 16 s on 4 vCPUs (Intel Xeon).", "r²SCAN single point (24 atoms, 32 k-points, spin-polarised): 21 s on 4 vCPUs (AMD EPYC).", "r²SCAN single point, 20 runs: from 8 s (24 atoms, 90 k-points, light settings) to 47 s (24 atoms, 336 k-points, spin-polarised) on 16 vCPUs, summing to 7.8 min.", "r²SCAN relaxation, 4 runs (spin-polarised): from 49 s (48 atoms, 36 k-points, 7 steps) to 2.0 min (48 atoms, 32 k-points, 11 steps) on 16 vCPUs (AMD EPYC), summing to 4.9 min.", "r²SCAN single point with band energies, 5 runs (48 atoms, spin-polarised): from 29 s (24 k-points, bands at 13 k-points) to 1.8 min (72 k-points, bands at 94 k-points) on 16 vCPUs (AMD EPYC), summing to 5.5 min.", "r²SCAN+SOC single point with band energies (48 atoms, 24 k-points, bands at 13 k-points): 11 min on 16 vCPUs (AMD EPYC).", "Together these used 7.7 vCPU-hours."]}}